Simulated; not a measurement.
{"material": "amorphous Si₂₄Ag₂₀S₅₆", "nominal_atomic_percent": {"Ag": 20.0, "S": 56.0, "Si": 24.0}, "how_its_cells_were_made": "The learned potential PET-MAD-S 1.6 cooled 6 melts of about 100 atoms (starting temperature 1700 to 2000 K) at 18 to 22 K/ps, under 1 GPa and with its pressure corrected to DFT's, to 45% of their starting temperature, and then to 300 K in a few ps. VASP, in r²SCAN+rVV10 without spin, then relaxed each glass's atoms and volume at 0 K. The melts were cooled under a load, which was chosen to bring six trial glasses near their measured densities. So fast a quench leaves more disorder than a real glass has, and the composition may really crystallise or unmix.", "cell": "Number 3 of 6. One cell's values scatter about the glass's.", "atoms_in_the_cell": {"Ag": 20, "S": 56, "Si": 24}, "structure": {"method": "A learned potential's quench, last relaxed in r²SCAN+rVV10 by our DFT code.", "cubic_cell_side_angstrom": 13.085, "positions_angstrom": {"Ag": [[7.4, 8.49, 5.31], [8.97, 2.54, 2.1], [11.6, 9.87, 12.69], [3.25, 9.47, 2.62], [5.14, 12.97, 10.49], [8.47, 12.89, 12.76], [4.64, 8.39, 6.45], [3.47, 11.39, 8.72], [10.95, 10.38, 6.09], [7.39, 9.91, 9.02], [5.94, 5.32, 2.24], [9.67, 11.03, 3.06], [1.9, 7.04, 1.26], [11.83, 6.29, 2.56], [0.77, 1.29, 6.34], [3.27, 5.31, 12.37], [12.11, 4.05, 11.94], [9.29, 1.0, 10.17], [4.84, 1.85, 12.59], [11.61, 12.64, 7.86]], "S": [[7.3, 5.2, 12.93], [5.99, 10.1, 12.98], [2.7, 3.56, 9.64], [9.02, 6.1, 9.29], [12.81, 8.21, 1.2], [5.16, 6.86, 11.29], [4.72, 9.27, 8.77], [9.5, 0.38, 3.33], [10.91, 2.57, 5.75], [7.5, 3.13, 4.87], [6.19, 5.12, 7.55], [9.77, 3.23, 11.23], [3.1, 0.52, 11.53], [8.13, 8.59, 11.11], [12.71, 5.24, 8.58], [11.28, 0.87, 0.09], [4.34, 3.83, 0.97], [5.72, 12.83, 3.29], [10.9, 12.14, 10.13], [2.06, 0.22, 8.3], [6.32, 6.32, 4.44], [12.51, 2.11, 3.11], [8.5, 0.09, 6.36], [3.0, 11.81, 1.42], [0.49, 11.56, 12.1], [8.85, 2.94, 8.21], [6.23, 3.28, 10.53], [9.84, 4.87, 2.28], [11.56, 8.46, 10.03], [10.77, 8.97, 3.93], [2.92, 9.17, 11.75], [2.74, 6.73, 5.54], [3.02, 12.14, 4.99], [9.45, 5.71, 5.93], [8.13, 7.84, 1.6], [12.54, 11.47, 2.41], [13.02, 1.81, 10.44], [4.31, 7.48, 1.51], [1.19, 9.36, 4.21], [1.56, 4.88, 2.82], [7.3, 1.8, 0.3], [1.19, 2.72, 0.32], [5.29, 9.53, 4.29], [7.3, 12.46, 9.62], [12.3, 12.54, 5.53], [9.38, 10.79, 0.42], [5.81, 11.48, 6.86], [0.88, 5.81, 11.8], [12.68, 6.09, 5.03], [10.59, 6.48, 12.49], [1.9, 3.47, 6.24], [5.54, 1.77, 7.56], [8.94, 9.06, 7.15], [2.8, 1.85, 3.48], [0.13, 8.73, 7.27], [2.6, 6.78, 8.87]], "Si": [[6.82, 0.08, 7.67], [11.98, 7.24, 8.27], [9.0, 6.04, 0.79], [1.39, 5.3, 9.86], [2.03, 1.5, 9.97], [2.57, 3.23, 1.88], [4.66, 8.4, 12.76], [9.84, 7.39, 10.74], [6.76, 3.29, 8.47], [13.05, 1.25, 1.26], [7.87, 3.32, 11.99], [3.75, 7.99, 10.15], [1.52, 4.99, 5.0], [7.98, 9.29, 0.04], [8.88, 2.19, 6.2], [7.37, 5.1, 5.73], [11.22, 0.92, 4.37], [0.9, 12.21, 1.05], [0.88, 7.72, 5.53], [3.6, 13.02, 3.15], [5.07, 11.52, 4.87], [12.22, 0.05, 11.41], [9.74, 7.09, 7.52], [12.54, 9.38, 2.92]]}}, "density": {"method": "The volume that VASP's r²SCAN+rVV10 gave after the learned potential's quench.", "known_error": "It was about 4% under the measured density in 32 chalcogenide glasses and films.", "g_per_cm3": 3.43}, "thermal_conductivity": {"method": "Calculated by the harmonic theory of Allen and Feldman, in r²SCAN+rVV10 without spin, by our plane-wave PAW DFT code. That relaxed the cell's atoms again at its volume, to 0.003 eV/Å, and found its force constants by perturbation theory, at 420 eV and Γ. They were interpolated to 4×4×4 wavevectors, with the long-ranged forces of the Born charges. A mode's diffusivity sums its couplings to the others by the heat flux, and we gave that sum's delta function a Gaussian's standard deviation of 0.68 meV, which is four spacings of the lower half of the modes. The modes have Bose–Einstein statistics, and the structure is frozen at every temperature. Anharmonicity, the long free paths of sound waves, any electrons' heat and a film's interfaces are left out.", "known_error": "It usually reads low, and it failed its check on changes. For about 35 chalcogenide glasses and films at room temperature, it gave a median of about 0.75 of the measured value, and 0.6 to 1.15 for eight in ten. Most bulk selenides read about 0.7, as did Ge₂Sb₂Te₅, the best-measured film, while one laboratory's films and two Te-rich glasses mostly read high. It followed the changes among bulk Ge–Ga–Se glasses, but among like tellurides it did worse than assuming none. Other temperatures are unchecked, and many such glasses soften or crystallise below 600 K.", "at_300_k_w_per_m_k": 0.251, "along_x_y_and_z_at_300_k_w_per_m_k": [0.238, 0.265, 0.251], "by_temperature_w_per_m_k": {"100 K": 0.182, "150 K": 0.214, "200 K": 0.232, "250 K": 0.244, "300 K": 0.251, "400 K": 0.26, "500 K": 0.265, "600 K": 0.268}}, "dielectric_response": {"method": "Perturbation theory in r²SCAN+rVV10 by our DFT code, on one shifted k-point, with the ions' part from the harmonic modes at Γ. One soft mode can dominate that part in a cell.", "known_error": "These weren't checked against measurements, and defect levels in a quenched cell's gap can inflate them. In 99 chalcogenide cells the electronic constant was a median 6% above that of a method in VASP, and the static one 9%.", "electronic_dielectric_constant": 5.35, "static_dielectric_constant": 9.39, "mean_born_charges_e": {"Ag": 0.99, "S": -1.49, "Si": 2.66}}, "run_times": ["r²SCAN+rVV10 relaxation, perturbation theory with a field and Allen–Feldman sums in our DFT code (100 atoms): 649 s on 16 vCPUs (AMD EPYC)."]}